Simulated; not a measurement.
{"formula": "AgAu4Bi", "space_group": "F-43m", "property": "band gap", "method": {"name": "HSE06, without phonons or spin–orbit coupling, but for the values that name the coupling", "program": "dft", "known_error": "In our tests HSE06 closed several narrow gaps, of up to 0.3 eV, and an optical one of 0.75 eV. A zero can also be false where the real crystal has a lower symmetry."}, "structure": {"cell": {"a": 7.859}, "sites": [["Ag", "4a", 0, 0, 0], ["Au", "16e", 0.6255, 0.6255, 0.6255], ["Bi", "4c", 0.25, 0.25, 0.25]], "relaxed_in": "r²SCAN", "starting_structure": "a calculated one from the Alexandria database"}, "values": {"band_gap_eV": 0.0, "band_gap_with_spin_orbit_eV": 0.0}, "ground_state": {"method": "r²SCAN", "program": "dft", "energy_above_hull_meV_per_atom": 109, "band_gap_eV": 0.0, "band_gap_with_spin_orbit_eV": 0.0, "magnetic_order": "none"}, "notes_on_the_results": {"notes": ["When HSE06 is made self-consistent with spin–orbit coupling, there is still no gap."]}, "run_times": {"this_property": ["HSE06 single point with band energies (6 atoms, 5×5×5 k-mesh, bands at 5 k-points): 22 s on 16 vCPUs (AMD EPYC).", "r²SCAN+SOC single point with band energies (6 atoms, 6×6×6 k-mesh, with a search for the band edges over many further k-points): 11 s on 16 vCPUs (Intel Xeon).", "HSE06+SOC single point with band energies (6 atoms, 5×5×5 k-mesh, bands at 3 k-points): 2.6 min on 16 vCPUs (Intel Xeon).", "Together these used 50 vCPU-minutes."]}}